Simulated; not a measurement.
{"formula": "VO2", "space_group": "Pnma", "property": "magnetic ground state among collinear orders", "method": {"name": "r²SCAN+U (U = 1 eV on V)", "program": "dft", "known_error": "On oxides and halides with a U in our tests, it told rightly whether a magnet has a net moment or is an antiferromagnet in 158 of 184, missed measured ordered moments by 0.3 μB on average, and gave an order to 10 of 11 that really have none. Its competing phases and elements may have used one too. Put on one zero, their energies agreed within 0.13 meV per atom in nine of ten, but about one magnetic run in fifty ended in another state."}, "notes": ["The moments are spins alone, and a site's is that within a sphere whose radius is about 0.4 of its atom's shortest bond.", "A label such as O1 counts that element's sites, in the structure's order.", "A crystal with this formula and space group has been made, but this one began from another, predicted structure, and needn't have the same arrangement of atoms.", "A U can give moments to a compound with one d electron that really has none, as it does the metal SrVO₃, and VO₂, whose ions really pair."], "caution": "Some of these results are doubtful; see the notes after them.", "structure": {"cell": {"a": 5.634, "b": 3.65, "c": 8.867}, "sites": [["V", "4c", -0.0284, 0.25, 0.1321], ["O", "4c", 0.203, 0.25, 0.2884], ["O", "4c", 0.4481, 0.25, 0.5818]], "relaxed_in": "r²SCAN+U (U = 1 eV on V)", "starting_structure": "a calculated one from the Alexandria database"}, "values": {"magnetic_order": "ferromagnetic", "kind_of_order_is_decided_in_this_method": true, "net_moment_μB_per_formula_unit": 1.0, "magnetisation_T": 0.26, "site_moments_μB": {"V": 0.76, "O1": -0.09}, "list_of_orders": [{"order": "parallel spins", "energy_meV_per_magnetic_atom": 0}, {"order": "spins opposed in half of the V–V pairs at 2.99 Å, none at 3.51 Å, all at 3.65 Å and all at 7.34 Å", "energy_meV_per_magnetic_atom": 14.1}, {"order": "spins opposed in half of the V–V pairs at 2.99 Å, none at 3.51 Å, all at 3.65 Å and none at 7.34 Å", "energy_meV_per_magnetic_atom": 14.2}, {"order": "spins opposed in 1/4 of the V–V pairs at 2.99 Å, 1/4 at 3.51 Å, half at 3.65 Å and 3/4 at 7.34 Å", "energy_meV_per_magnetic_atom": 17.2}, {"order": "spins opposed in half of the V–V pairs at 2.99 Å, all at 3.51 Å, all at 3.65 Å and all at 7.34 Å", "energy_meV_per_magnetic_atom": 52}]}, "ground_state": {"method": "r²SCAN+U", "program": "dft", "energy_above_hull_meV_per_atom": 29}, "notes_on_the_results": {"notes": ["By their coarse meshes of k-points, the list's energies can be several meV off.", "The crystal's relaxation moved far from the starting structure.", "The crystal lies 29 meV per atom above another structure of this formula, one from our own calculations in space group P2_1/c.", "Another structure of this formula, a measured one (COD 3000344) in space group P2_1/c, lies 20 meV per atom below the crystal.", "The pairs that O bridges at over 140° are V–O–V at 3.51 Å (158°) and 3.65 Å (142°).", "This is the lowest state found from 13 collinear starts. The list's distances and energies, per V, are from rougher runs with fewer k-points, on the structure relaxed from parallel spins. With the two compared states relaxed and with the full k-points, the best other state lies 13.6 meV per V higher. The gap depends on the magnetic order: on the k-points of the final runs in r²SCAN+U, an order with opposed spins at +13.6 meV per V has a gap about 0.5 eV wider than the given order's. The list leaves out further states, from +19.4 up.", "The electrons with a U may settle in several states, and this is the lowest that a search found in this cell."]}}